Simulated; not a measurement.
{"formula": "Y2PdGeSi", "space_group": "C2/m", "property": "magnetic ground state among collinear orders", "method": {"name": "r²SCAN", "program": "dft", "known_error": "On metals with no moment on V to Ni or in an f shell in our tests, it told rightly whether a magnet has a net moment or is an antiferromagnet in 4 of 7, gave moments to 7 of 18 that have no magnetic order, and made weak magnets' moments several times too large. Its competing phases and elements may have used any of our builds. Put on one zero, their energies agreed within 0.13 meV per atom in nine of ten, but about one magnetic run in fifty ended in another state."}, "notes": ["The moments are spins alone, and a site's is that within a sphere whose radius is about 0.4 of its atom's shortest bond.", "A label such as Y1 counts that element's sites, in the structure's order.", "The polarisation is averaged over about 0.1 eV.", "r²SCAN can give a metal moments that are too large, or that the real one lacks, and can choose the wrong order."], "caution": "Some of these results are doubtful; see the notes after them.", "values": {"magnetic_order": "ferromagnetic", "kind_of_order_is_decided_in_this_method": true, "net_moment_μB_per_formula_unit": 0.57, "magnetisation_T": 0.065, "site_moments_μB": {"Y1": 0.05, "Y2": 0.16}, "spin_polarisation_at_fermi_level_percent": 25, "list_of_orders": [{"order": "parallel spins", "energy_meV_per_magnetic_atom": 0}, {"order": "spins opposed in none of the Y2–Y2 pairs at 3.50 Å and all at 7.63 Å", "energy_meV_per_magnetic_atom": 7.1}, {"order": "spins opposed in half of the Y2–Y2 pairs at 3.50 Å and all at 7.63 Å (0.2 μB on only half of the Y)", "energy_meV_per_magnetic_atom": 17.1}, {"order": "no moments", "energy_meV_per_magnetic_atom": 48}]}, "structure": {"cell": {"a": 10.591, "b": 4.248, "c": 10.238, "beta": 118.11}, "sites": [["Y", "4i", 0.0032, 0, 0.3259], ["Y", "4i", 0.1865, 0, 0.1081], ["Pd", "4i", 0.2692, 0, 0.6308], ["Ge", "4i", 0.4799, 0, 0.1178], ["Si", "4i", 0.368, 0, 0.4358]], "relaxed_in": "r²SCAN", "starting_structure": "a calculated one from the Open Quantum Materials Database"}, "ground_state": {"method": "r²SCAN", "program": "dft", "energy_above_hull_meV_per_atom": 0}, "notes_on_the_results": {"notes": ["By their coarse meshes of k-points, the list's energies can be several meV off.", "This is the lowest state found from 14 collinear starts. The list's distances and energies, per magnetic atom, are from rougher runs with fewer k-points, on the structure relaxed from parallel spins. With the full k-points, and relaxed only where that promised a gain, the best other state lies 6.8 meV per magnetic atom higher. Most of the moment lies outside the spheres of the atoms that count as magnetic, so these energies aren't couplings between those atoms' spins. The atoms that count as magnetic here are half of the Y."]}}